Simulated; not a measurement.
{"formula": "C40H28MnN2O6", "space_group": "P-1", "property": "effective masses", "method": {"name": "r²SCAN+rVV10 without spin–orbit coupling or phonons, as the bare bands' conductivity masses, averaged over each edge's carriers at 300 K", "program": "The DFT code and BoltzTraP2 26.3.1"}, "notes": ["A carrier's mass is the harmonic mean over directions.", "The distance to the next band is the least at one k-point, among the states within 0.1 eV of the edge.", "A density-of-states mass is that of one band with both spins which would hold as many carriers.", "The moments are held in their order, which a real crystal may have lost at 300 K. Another order, even of nearly the same energy, can halve or double a heavy mass.", "Values are capped at 50 mₑ. A heavier mass is only rough, and the interpolation's noise can make it far too light.", "Coordinates of k are in the reciprocal axes of the conventional cell.", "The remaining notes are on the crystal's structure and ground state.", "Without a U, the gap in r²SCAN+rVV10 of a compound with moments on an open d shell can be several times too narrow.", "r²SCAN+rVV10 can choose the wrong magnetic order, or give one to a crystal that really has none."], "caution": "Some of these results are doubtful; see the notes after them.", "values": {"electron_mass_mₑ": 2.4, "electron_masses_by_direction_mₑ": {"at 8° from b": 1.2, "at 11° from the normal to the bc plane": 3.6, "at 7° from the normal to the ab plane": 7.4}, "electron_density_of_states_mass_mₑ": 1.8, "effective_density_of_conduction_states_at_300_K_per_cm3": 6.2e+19, "conduction_bottom_at": "zone-boundary point k = (0, 0.5, 0)", "distance_to_the_next_conduction_band_of_its_spin_eV": 0.26, "distance_to_the_conduction_bottom_of_the_other_spin_eV": 0.04, "hole_mass_mₑ": "over 50", "hole_masses_by_direction_mₑ": {"at 16° from [011]": "over 50", "at 18° from [101]": "over 50", "at 20° from [11−1]": "over 50"}, "hole_density_of_states_mass_mₑ": 12, "effective_density_of_valence_states_at_300_K_per_cm3": 1.1e+21, "valence_top_at": "zone-boundary point k = (0, 0.5, 0)", "distance_to_the_next_valence_band_of_its_spin_eV": 0.17, "distance_to_the_valence_top_of_the_other_spin_eV": 0.93}, "structure": {"cell": {"a": 8.169, "b": 9.86, "c": 10.712, "alpha": 111.65, "beta": 96.5, "gamma": 107.79}, "sites": [["N", "2i", 0.2554, 0.0672, 0.9263], ["H", "2i", -0.0148, 0.4363, 0.1043], ["H", "2i", 0.0606, 0.1135, 0.7184], ["H", "2i", 0.0807, 0.9235, 0.5168], ["H", "2i", 0.1043, 0.3551, 0.9232], ["H", "2i", 0.1765, 0.7215, 0.5438], ["H", "2i", 0.2103, 0.8371, 0.799], ["H", "2i", 0.2626, 0.8295, 0.1151], ["H", "2i", 0.3249, 0.301, 0.0536], ["H", "2i", 0.3448, 0.0547, 0.4096], ["H", "2i", 0.4063, 0.5924, 0.7291], ["H", "2i", 0.3609, 0.6196, 0.9665], ["H", "2i", 0.4623, 0.5633, 0.1831], ["H", "2i", 0.4836, 0.1045, 0.2364], ["H", "2i", 0.492, 0.8301, 0.342], ["Mn", "1a", 0, 0, 0], ["C", "2i", 0.0203, 0.2033, 0.7052], ["C", "2i", 0.0062, 0.5434, 0.1937], ["C", "2i", 0.0454, 0.3401, 0.8206], ["C", "2i", 0.0592, 0.8171, 0.4258], ["C", "2i", 0.0874, 0.5633, 0.3257], ["C", "2i", 0.1136, 0.7032, 0.4414], ["C", "2i", 0.1232, 0.2982, 0.2443], ["C", "2i", 0.1466, 0.4462, 0.3451], ["C", "2i", 0.1916, 0.1981, 0.2877], ["C", "2i", 0.2868, 0.2585, 0.4297], ["C", "2i", 0.3055, 0.4097, 0.5217], ["C", "2i", 0.3084, 0.9565, 0.8463], ["C", "2i", 0.3615, 0.1723, 0.4809], ["C", "2i", 0.3739, 0.2157, 0.9897], ["C", "2i", 0.3955, 0.4752, 0.6613], ["C", "2i", 0.3979, 0.857, 0.1045], ["C", "2i", 0.4504, 0.2361, 0.6186], ["C", "2i", 0.4671, 0.3879, 0.7087], ["C", "2i", 0.4524, 0.7412, 0.0224], ["C", "2i", 0.479, 0.9892, 0.8277], ["O", "2i", 0.0428, 0.2421, 0.1138], ["O", "2i", 0.1668, 0.0618, 0.199], ["O", "2i", 0.2371, 0.498, 0.4795]], "relaxed_in": "r²SCAN+rVV10", "starting_structure": "a measured one from the Crystallography Open Database"}, "ground_state": {"method": "r²SCAN+rVV10", "program": "dft", "energy_above_hull_meV_per_atom": 215, "magnetic_order": "ferromagnetic", "kind_of_order_is_decided_in_this_method": false}, "notes_on_the_results": {"notes": ["Holes, whose edge lies at the zone-boundary point k = (0, 0.5, 0): 400 mₑ at 16° from [011], 1200 at 18° from [101] and 2000 at 20° from [11−1], with a harmonic mean of 790. Their density-of-states mass, that of one band with both spins which would hold as many carriers as all their valleys do, is 12.5 mₑ. At the edge's own wavevector, the next band of its spin lies 0.19 eV lower. Among the states within 0.1 eV of the edge, that vertical distance falls to about 0.17 eV. The other spin's edge lies about 0.93 eV lower.", "The gap of these bands, 0.69 eV, is well under HSE06's, 2.05, so their edges may be other states than the real ones, or have other shapes.", "The remaining notes are on the crystal's structure and ground state.", "Its volume ends 7% smaller than in the measured structure from which it began. The calculation leaves out thermal and zero-point expansion.", "The magnetic order is undecided, since the lowest states are too close to rank with confidence. The spins lie 8.2 Å or more apart and hardly couple, so they would be paramagnetic at all but the lowest temperatures."], "on_the_method": {"known_error": "We have no test on magnets or on crystals of molecules or on bands as narrow as its holes', whose masses depend strongly on the functional, and whose real carriers often hop as small polarons."}}, "run_times": {"this_property": ["r²SCAN+rVV10 single point with band energies, 6 runs (77 atoms, 64 k-points, spin-polarised): from 62 s (bands at 1 k-point) to 6.8 min (bands at 320 k-points) on 16 vCPUs (Intel Xeon), summing to 26 min.", "BoltzTraP2, band interpolation and Boltzmann transport (77 atoms, 6 bands, 452 irreducible k-points): 4 s on 4 vCPUs (AMD EPYC).", "Together these used 6.9 vCPU-hours."]}}